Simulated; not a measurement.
{"formula": "C6H6ClN", "space_group": "P2_1/c", "property": "orbital make-up of the electronic states", "method": {"name": "r²SCAN+rVV10, with Löwdin's projections of the states", "program": "our DFT code", "known_error": "In our tests on 61 crystals, our DFT code and VASP agreed within 0.05 eV on a centre and 1 point on a share nine times in ten, but another choice of orbitals often changes a share by 10 to 60% of itself, and typically moves a centre by 0.1 eV, or by 0.3 for an early metal's d and 0.7 for a metal's p."}, "notes": ["Our DFT code projects the states on free atoms' orbitals, made orthogonal by Löwdin's method, and our own script averages over energy, so counts and shares are approximate.", "A shell's centre is the mean energy of the middle 80% of its filled states, over all its element's atoms, and its marks are the means around their 10% and 90% points. Its count includes its share of the bonds, so a formally empty shell has one too.", "Energies are from the valence-band top, and states are counted down to −12 eV. A shell may have gaps between its marks, so its centre is a mean and needn't be a level. Weight in a distant band can pull a mark far out, and the centre too.", "The shares of the highest filled and the lowest empty state are means over any states that are degenerate with them. Those within 0.3 eV can differ, since a flatter band nearby can outweigh that state.", "The rest of the states lies in shells that aren't named, such as most elements' outer s, or in no orbital, as between the atoms.", "The remaining notes are on the crystal's structure and ground state.", "In a crystal of molecules, the gap in r²SCAN+rVV10 was typically 35 to 45% narrower than by G₀W₀ in our tests."], "caution": "Some of these results are doubtful; see the notes after them.", "structure": {"cell": {"a": 6.49, "b": 9.902, "c": 8.871, "beta": 93.55}, "sites": [["C", "4e", 0.0136, 0.1706, 0.0667], ["C", "4e", 0.057, 0.0312, 0.2859], ["C", "4e", 0.1412, 0.119, 0.1842], ["C", "4e", 0.1514, 0.499, 0.235], ["C", "4e", 0.1931, 0.632, 0.4454], ["C", "4e", 0.3359, 0.6828, 0.5709], ["H", "4e", 0.0738, 0.2379, -0.0165], ["H", "4e", 0.1515, 0.5132, 0.878], ["H", "4e", 0.2223, 0.0701, 0.6584], ["H", "4e", 0.2547, 0.7204, 0.666], ["H", "4e", 0.3039, 0.1449, 0.1949], ["H", "4e", 0.4509, 0.6071, 0.6064], ["N", "4e", 0.2754, 0.5478, 0.3473], ["Cl", "4e", 0.4802, 0.6733, 1.0047]], "relaxed_in": "r²SCAN+rVV10", "starting_structure": "a measured one from the Crystallography Open Database"}, "values": {"filled_shells": {"C 2p": {"electrons_per_atom": 2.9, "centre_eV": -4.56, "lower_mark_eV": -9.2, "upper_mark_eV": -0.8}, "H 1s": {"electrons_per_atom": 0.7, "centre_eV": -5.54, "lower_mark_eV": -10.3, "upper_mark_eV": -2.4}, "N 2p": {"electrons_per_atom": 3.6, "centre_eV": -2.94, "lower_mark_eV": -8.9, "upper_mark_eV": -0.2}, "Cl 3p": {"electrons_per_atom": 5.2, "centre_eV": -2.2, "lower_mark_eV": -5.2, "upper_mark_eV": -0.9}}, "shares_within_0.3_eV_of_the_valence_band_top_percent": {"N 2p": 52, "C 2p": 25, "Cl 3p": 6, "H 1s": 5, "the rest": 13}, "shares_within_0.3_eV_of_the_conduction_band_bottom_percent": {"C 2p": 65, "N 2p": 19, "Cl 3p": 7, "H 1s": 1, "the rest": 8}, "shares_of_the_highest_filled_state_percent": {"N 2p": 51, "C 2p": 23, "Cl 3p": 9, "H 1s": 5, "the rest": 12}, "shares_of_the_lowest_empty_state_percent": {"C 2p": 68, "N 2p": 15, "Cl 3p": 7, "H 1s": 1, "the rest": 8}}, "ground_state": {"method": "r²SCAN+rVV10", "program": "our DFT code", "energy_above_hull_meV_per_atom": 283, "magnetic_order": "none"}, "notes_on_the_results": {"notes": ["What a shell has below the lowest energy that is counted, as in the 2s bands of N, O and F, is left out, so its count can be short. That limit may run through a band here, so the marks and centres of H 1s may depend on it.", "The remaining notes are on the crystal's structure and ground state.", "Its volume ends 7% smaller than in the measured structure from which it began. The calculation leaves out thermal and zero-point expansion.", "Another structure of this formula, a measured one (COD 1520159) in space group Pnma, made of separate C₆H₆NCl molecules whose atoms are bonded differently, lies 31 meV per atom below the crystal."]}, "run_times": {"this_property": ["Our DFT code, r²SCAN+rVV10 single point with density of states (56 atoms, 36 k-points, 378-point k-mesh for the density of states): 2.1 min on 16 vCPUs (Intel Xeon)."]}}